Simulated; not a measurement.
{"formula": "LiSbO3", "space_group": "Pnna", "property": "infrared spectrum", "method": {"name": "r²SCAN, from the harmonic vibrations at Γ and the Born charges", "program": "dft", "known_error": "In our tests of r²SCAN on 200 measured infrared and Raman lines of 41 crystals, half of the frequencies were within 1.6% and nine in ten within 7%, soft ones worst, but no intensity was compared with a measurement."}, "notes": ["By symmetry, the optical modes are 6Ag + 7B1g + 9B2g + 8B3g, seen in Raman spectra alone; 6B1u + 8B2u + 7B3u, seen in infrared spectra alone; and 6Au, seen in neither.", "Only a few kinds of bond are examined in naming a mode's motion, so it may also stretch others.", "The lines are at their harmonic, transverse frequencies. Stability away from Γ wasn't calculated. Intensities are areas, averaged over directions and for a mole of the formula as it's written. A relative one has the largest as 100, and is null where symmetry forbids the line. Brackets give the direction of the field that is absorbed. Only the main shares of the kinetic energy are given.", "The values leave out spin–orbit coupling.", "The remaining notes are on the crystal's structure and ground state.", "The gap in r²SCAN is typically 20 to 30% too narrow, by our tests."], "caution": "Some of these results are doubtful; see the notes after them.", "values": {"infrared_active_lines": 21, "strongest_line_cm-1": 588, "its_intensity_km_per_mol": 501, "total_intensity_km_per_mol": 3328, "highest_polar_longitudinal_frequency_cm-1": 792, "lines": [{"frequency_cm-1": 85, "symmetry": "B2g", "relative_intensity": null, "raman_active": true, "kinetic_energy": "Sb 52%, O 47%"}, {"frequency_cm-1": 98, "symmetry": "B2u (∥ b)", "relative_intensity": 3, "raman_active": false, "kinetic_energy": "Sb 64%, O 30%"}, {"frequency_cm-1": 154, "symmetry": "B2g", "relative_intensity": null, "raman_active": true, "kinetic_energy": "O 50%, Li 31%, Sb 20%"}, {"frequency_cm-1": 158, "symmetry": "B3u (∥ a)", "relative_intensity": 7, "raman_active": false, "kinetic_energy": "Sb 67%, O 31%"}, {"frequency_cm-1": 168, "symmetry": "B2u (∥ b)", "relative_intensity": 13, "raman_active": false, "kinetic_energy": "Li 69%, O 31%", "motion": "stretches Li–O"}, {"frequency_cm-1": 181, "symmetry": "B2g", "relative_intensity": null, "raman_active": true, "kinetic_energy": "Li 56%, Sb 23%, O 21%", "motion": "stretches Li–O"}, {"frequency_cm-1": 192, "symmetry": "B1g", "relative_intensity": null, "raman_active": true, "kinetic_energy": "Sb 84%"}, {"frequency_cm-1": 199, "symmetry": "B3g", "relative_intensity": null, "raman_active": true, "kinetic_energy": "Sb 85%"}, {"frequency_cm-1": 199, "symmetry": "Au", "relative_intensity": null, "raman_active": false, "kinetic_energy": "Sb 72%, O 23%"}, {"frequency_cm-1": 229, "symmetry": "B3g", "relative_intensity": null, "raman_active": true, "kinetic_energy": "Sb 50%, O 36%"}, {"frequency_cm-1": 230, "symmetry": "B2u (∥ b)", "relative_intensity": 17, "raman_active": false, "kinetic_energy": "O 59%, Sb 23%, Li 18%"}, {"frequency_cm-1": 234, "symmetry": "Ag", "relative_intensity": null, "raman_active": true, "kinetic_energy": "Li 57%, O 28%"}, {"frequency_cm-1": 243, "symmetry": "B3g", "relative_intensity": null, "raman_active": true, "kinetic_energy": "O 59%, Li 32%"}, {"frequency_cm-1": 255, "symmetry": "B1g", "relative_intensity": null, "raman_active": true, "kinetic_energy": "O 88%"}, {"frequency_cm-1": 261, "symmetry": "B3u (∥ a)", "relative_intensity": 54, "raman_active": false, "kinetic_energy": "Li 57%, O 35%", "motion": "stretches Li–O"}, {"frequency_cm-1": 263, "symmetry": "B1u (∥ c)", "relative_intensity": 90, "raman_active": false, "kinetic_energy": "Li 57%, O 42%"}, {"frequency_cm-1": 274, "symmetry": "Au", "relative_intensity": null, "raman_active": false, "kinetic_energy": "Li 86%"}, {"frequency_cm-1": 276, "symmetry": "B2u (∥ b)", "relative_intensity": 18, "raman_active": false, "kinetic_energy": "O 76%"}, {"frequency_cm-1": 282, "symmetry": "Ag", "relative_intensity": null, "raman_active": true, "kinetic_energy": "Sb 77%"}, {"frequency_cm-1": 292, "symmetry": "B2g", "relative_intensity": null, "raman_active": true, "kinetic_energy": "O 77%, Li 18%"}, {"frequency_cm-1": 301, "symmetry": "B3u (∥ a)", "relative_intensity": 8, "raman_active": false, "kinetic_energy": "O 65%, Li 30%", "motion": "stretches Li–O"}, {"frequency_cm-1": 304, "symmetry": "B3g", "relative_intensity": null, "raman_active": true, "kinetic_energy": "O 45%, Li 44%", "motion": "stretches Li–O"}, {"frequency_cm-1": 311, "symmetry": "B2g", "relative_intensity": null, "raman_active": true, "kinetic_energy": "Sb 80%"}, {"frequency_cm-1": 323, "symmetry": "B1u (∥ c)", "relative_intensity": 25, "raman_active": false, "kinetic_energy": "O 79%"}, {"frequency_cm-1": 329, "symmetry": "B1g", "relative_intensity": null, "raman_active": true, "kinetic_energy": "Li 54%, O 42%"}, {"frequency_cm-1": 359, "symmetry": "Au", "relative_intensity": null, "raman_active": false, "kinetic_energy": "O 94%"}, {"frequency_cm-1": 365, "symmetry": "B1u (∥ c)", "relative_intensity": 3, "raman_active": false, "kinetic_energy": "O 60%, Li 31%"}, {"frequency_cm-1": 369, "symmetry": "Ag", "relative_intensity": null, "raman_active": true, "kinetic_energy": "O 73%, Li 26%"}, {"frequency_cm-1": 393, "symmetry": "B2u (∥ b)", "relative_intensity": 0, "raman_active": false, "kinetic_energy": "Li 77%", "motion": "stretches Li–O"}, {"frequency_cm-1": 394, "symmetry": "B2g", "relative_intensity": null, "raman_active": true, "kinetic_energy": "Li 75%", "motion": "stretches Li–O"}, {"frequency_cm-1": 404, "symmetry": "B1g", "relative_intensity": null, "raman_active": true, "kinetic_energy": "O 78%, Li 19%"}, {"frequency_cm-1": 434, "symmetry": "B3u (∥ a)", "relative_intensity": 76, "raman_active": false, "kinetic_energy": "O 59%, Sb 29%", "motion": "stretches Sb–O"}, {"frequency_cm-1": 438, "symmetry": "Ag", "relative_intensity": null, "raman_active": true, "kinetic_energy": "O 89%"}, {"frequency_cm-1": 456, "symmetry": "Au", "relative_intensity": null, "raman_active": false, "kinetic_energy": "O 95%"}, {"frequency_cm-1": 471, "symmetry": "B3g", "relative_intensity": null, "raman_active": true, "kinetic_energy": "O 58%, Sb 27%"}, {"frequency_cm-1": 491, "symmetry": "B2u (∥ b)", "relative_intensity": 7, "raman_active": false, "kinetic_energy": "O 91%", "motion": "stretches Sb–O"}, {"frequency_cm-1": 519, "symmetry": "B3g", "relative_intensity": null, "raman_active": true, "kinetic_energy": "Li 82%", "motion": "stretches Li–O"}, {"frequency_cm-1": 528, "symmetry": "B2g", "relative_intensity": null, "raman_active": true, "kinetic_energy": "O 96%", "motion": "stretches Sb–O"}, {"frequency_cm-1": 529, "symmetry": "B1u (∥ c)", "relative_intensity": 66, "raman_active": false, "kinetic_energy": "O 93%", "motion": "stretches Sb–O"}, {"frequency_cm-1": 531, "symmetry": "B3u (∥ a)", "relative_intensity": 6, "raman_active": false, "kinetic_energy": "Li 82%, O 16%", "motion": "stretches Li–O"}, {"frequency_cm-1": 541, "symmetry": "B1g", "relative_intensity": null, "raman_active": true, "kinetic_energy": "O 96%", "motion": "stretches Sb–O"}, {"frequency_cm-1": 553, "symmetry": "Ag", "relative_intensity": null, "raman_active": true, "kinetic_energy": "O 100%", "motion": "stretches Sb–O"}, {"frequency_cm-1": 566, "symmetry": "B3u (∥ a)", "relative_intensity": 29, "raman_active": false, "kinetic_energy": "O 85%", "motion": "stretches Sb–O"}, {"frequency_cm-1": 585, "symmetry": "B3g", "relative_intensity": null, "raman_active": true, "kinetic_energy": "O 86%", "motion": "stretches Sb–O"}, {"frequency_cm-1": 588, "symmetry": "B2u (∥ b)", "relative_intensity": 100, "raman_active": false, "kinetic_energy": "O 77%", "motion": "stretches Sb–O"}, {"frequency_cm-1": 606, "symmetry": "B3u (∥ a)", "relative_intensity": 59, "raman_active": false, "kinetic_energy": "O 81%, Sb 18%", "motion": "stretches Sb–O"}, {"frequency_cm-1": 612, "symmetry": "B1u (∥ c)", "relative_intensity": 30, "raman_active": false, "kinetic_energy": "O 99%", "motion": "stretches Sb–O"}, {"frequency_cm-1": 624, "symmetry": "Au", "relative_intensity": null, "raman_active": false, "kinetic_energy": "O 90%", "motion": "stretches Sb–O"}, {"frequency_cm-1": 654, "symmetry": "B1g", "relative_intensity": null, "raman_active": true, "kinetic_energy": "O 98%", "motion": "stretches Sb–O"}, {"frequency_cm-1": 655, "symmetry": "B2g", "relative_intensity": null, "raman_active": true, "kinetic_energy": "O 94%", "motion": "stretches Sb–O"}, {"frequency_cm-1": 675, "symmetry": "Au", "relative_intensity": null, "raman_active": false, "kinetic_energy": "O 91%", "motion": "stretches Sb–O"}, {"frequency_cm-1": 676, "symmetry": "Ag", "relative_intensity": null, "raman_active": true, "kinetic_energy": "O 98%", "motion": "stretches Sb–O"}, {"frequency_cm-1": 677, "symmetry": "B2u (∥ b)", "relative_intensity": 29, "raman_active": false, "kinetic_energy": "O 96%", "motion": "stretches Sb–O"}, {"frequency_cm-1": 699, "symmetry": "B3g", "relative_intensity": null, "raman_active": true, "kinetic_energy": "O 92%", "motion": "stretches Sb–O and Li–O"}, {"frequency_cm-1": 706, "symmetry": "B2g", "relative_intensity": null, "raman_active": true, "kinetic_energy": "O 93%", "motion": "stretches Sb–O"}, {"frequency_cm-1": 730, "symmetry": "B1u (∥ c)", "relative_intensity": 25, "raman_active": false, "kinetic_energy": "O 99%", "motion": "stretches Sb–O"}, {"frequency_cm-1": 783, "symmetry": "B1g", "relative_intensity": null, "raman_active": true, "kinetic_energy": "O 91%", "motion": "stretches Sb–O"}]}, "structure": {"cell": {"a": 5.197, "b": 4.892, "c": 8.522}, "sites": [["Li", "4c", 0.25, 0, 0.1919], ["Sb", "4c", 0.25, 0, 0.5948], ["O", "4d", 0.5915, 0.25, 0.25], ["O", "8e", 0.0752, 0.2071, 0.4192]], "relaxed_in": "r²SCAN", "starting_structure": "a measured one from the Crystallography Open Database"}, "ground_state": {"method": "r²SCAN", "program": "dft", "energy_above_hull_meV_per_atom": 0, "magnetic_order": "none"}, "notes_on_the_results": {"notes": ["The second strongest line, at 263 cm⁻¹, is 90% as strong as the strongest, so a small error could make them change places.", "The Born charges, as means over directions and each element's atoms, are 1.15 for Li, 4.62 for Sb and −1.93 for O. A line's dipole needn't follow from the mean Born charges, since their principal values run from −3.17 to −1.26 for O."]}, "run_times": {"this_property": ["r²SCAN DFPT Γ-point phonons, permittivity and Born charges with their ground state (20 atoms, 48 k-points, further k-points of its own for the field's response): 1.9 min on 4 vCPUs (Intel Xeon 6975P-C)."]}}